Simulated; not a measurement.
{"material": "amorphous Ni₅₇W₄₃", "nominal_atomic_percent": {"Ni": 57.0, "W": 43.0}, "how_its_cells_were_made": "The learned potential PET-MAD-S 1.6 cooled 6 melts of about 100 atoms (starting temperature 2300 to 2400 K) at 18 to 56 K/ps, with its pressure corrected to DFT's, to 45% of their starting temperature, and then to 300 K in a few ps. VASP, in r²SCAN at one k-point, without spin, then relaxed each glass's atoms and volume at 0 K. So fast a quench leaves more disorder than a real glass has, and the composition may really crystallise or unmix.", "cell": "Number 4 of 5. One cell's values scatter about the glass's.", "atoms_in_the_cell": {"Ni": 57, "W": 43}, "structure": {"method": "A learned potential's quench, relaxed in r²SCAN by VASP.", "cubic_cell_side_angstrom": 10.885, "positions_angstrom": {"Ni": [[5.29, 4.37, 6.58], [5.36, 6.5, 7.68], [8.7, 7.46, 1.92], [1.76, 6.0, 2.44], [9.41, 1.83, 2.05], [4.69, 7.81, 1.14], [8.05, 5.99, 3.98], [3.78, 10.14, 7.88], [6.66, 7.4, 9.61], [1.96, 4.92, 0.21], [0.39, 0.88, 6.05], [7.36, 0.44, 6.72], [6.66, 6.52, 0.91], [5.85, 4.39, 0.37], [8.24, 1.21, 8.78], [5.48, 5.96, 4.59], [10.6, 9.36, 5.68], [4.38, 1.38, 4.11], [3.4, 0.74, 9.84], [7.15, 3.04, 7.73], [7.37, 2.88, 1.37], [9.13, 8.44, 4.04], [3.24, 10.1, 4.51], [1.87, 9.55, 6.52], [7.86, 9.79, 2.52], [8.89, 9.18, 0.43], [7.04, 7.42, 5.62], [0.95, 5.78, 6.91], [8.47, 9.11, 6.46], [2.36, 9.78, 2.21], [10.87, 6.61, 0.98], [2.44, 2.33, 8.4], [2.22, 9.04, 9.44], [3.42, 5.81, 5.79], [1.02, 4.1, 8.88], [5.43, 4.3, 8.93], [2.77, 0.9, 6.42], [4.54, 8.41, 9.4], [8.16, 7.04, 7.82], [6.54, 2.44, 9.99], [0.56, 8.25, 2.62], [10.13, 0.14, 10.03], [4.19, 4.02, 4.12], [6.45, 4.78, 2.73], [0.86, 1.46, 2.14], [6.86, 9.71, 4.75], [10.59, 2.07, 8.44], [10.59, 2.32, 4.17], [0.18, 8.75, 10.7], [9.8, 10.83, 7.51], [3.44, 3.1, 6.11], [10.1, 4.53, 5.33], [5.47, 0.84, 0.66], [3.9, 9.84, 0.32], [2.5, 3.54, 2.15], [1.42, 10.79, 0.23], [10.38, 4.85, 10.44]], "W": [[10.3, 10.37, 1.93], [7.89, 0.57, 0.36], [10.36, 6.14, 3.39], [8.59, 5.04, 1.4], [8.34, 3.36, 3.81], [6.19, 8.88, 7.47], [0.95, 10.54, 4.04], [4.85, 2.03, 7.91], [7.69, 4.97, 9.6], [0.06, 3.96, 1.93], [9.73, 6.93, 5.95], [2.91, 7.54, 7.62], [9.01, 0.23, 4.62], [2.12, 2.09, 4.19], [9.23, 2.73, 10.46], [7.58, 5.04, 6.22], [3.74, 3.16, 10.56], [1.1, 2.41, 10.72], [4.54, 8.18, 5.55], [2.31, 7.68, 0.68], [3.22, 1.1, 1.55], [5.13, 0.07, 5.96], [1.13, 6.56, 9.41], [5.07, 2.82, 2.23], [5.86, 10.85, 9.23], [9.11, 2.36, 6.34], [1.68, 4.7, 4.49], [9.22, 7.06, 10.1], [8.28, 9.54, 8.94], [6.37, 2.55, 5.29], [6.43, 9.24, 0.46], [6.92, 1.08, 3.09], [10.78, 8.35, 7.98], [3.17, 4.83, 8.04], [9.63, 4.64, 7.9], [1.35, 7.46, 5.01], [1.29, 0.16, 8.44], [4.16, 5.48, 1.94], [5.0, 10.03, 2.77], [6.41, 7.73, 3.1], [4.21, 6.1, 10.17], [3.38, 7.74, 3.3], [0.94, 3.18, 6.53]]}}, "density": {"method": "The volume that VASP's r²SCAN gave after the learned potential's quench.", "known_error": "Against 31 measured amorphous metals it was 3% high on average, and its root-mean-square error in a change was 9%.", "g_per_cm3": 14.5}, "resistivity": {"method": "Calculated by the Kubo–Greenwood formula, in r²SCAN without spin, by our plane-wave PAW DFT code, at 500 eV on a shifted 3×3×3 mesh. The formula's delta function is broadened to a half-width of 0.1 eV at 1/e of its height. The conductivity is averaged over the axes. The structure is VASP's relaxed one, with no thermal motion, so the temperature enters only by the Fermi function. Spin–orbit coupling, localisation beyond the cell, and a real sample's impurities, voids and surfaces are left out.", "known_error": "It narrowly missed our bar on 93 measured amorphous metals with under 40% of Mn, Fe and Co. It was about 10% low on average, and the root-mean-square error of the logarithm was 26% (32% among films), against 53% for one constant. By a split made afterwards, the 71 that are based on transition metals give 21% against 28%, with 83% of clearly different pairs in the right order, where our bar is 85%. All ten that measure over 300 µΩ cm came out at 0.4 to 0.7 of that. Only one of the 93 held nitrogen, and none was a boride or phosphide of an early transition metal.", "cautions": ["Some of these results are doubtful; see the notes after them."], "at_300_k_microohm_cm": 136.0, "at_other_broadenings_microohm_cm": {"0.05 eV": 145.0, "0.2 eV": 135.0, "0.4 eV": 130.0}, "notes_on_the_results": {"cautions": ["In this cell, Bragg reflections are stronger than in most of our glasses, and such partial order can lower the resistivity.", "Among the checked alloys that were calculated at 100 to 200 µΩ cm, one constant did as well as this method (22%), so a small difference from another such alloy may not be real."]}}, "density_of_states": {"method": "Our sums over the same levels, in r²SCAN without spin, by our plane-wave PAW DFT code, each broadened by exp(−x²/s²) with s = 0.15 eV, and counting both spins.", "known_error": "It wasn't checked against measurements. A measured Sommerfeld coefficient is larger than the bare one, by the electrons' coupling to vibrations and spins.", "at_the_fermi_level_per_ev_and_atom": 0.83}, "run_times": ["r²SCAN ground state and Kubo–Greenwood sums in our DFT code (100 atoms): 264 s on 16 vCPUs (AMD EPYC)."]}